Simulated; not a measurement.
{"film": "amorphous SiOCN with 11% H", "gas": "HBr", "bond": "Si–O", "reaction": "Si–O + HBr → Si–Br + H–O", "method": "Plane-wave PAW DFT in VASP 6.6.1, at Γ, in fixed periodic cells with one molecule and no spin. The learned potential PET-MAD, with D3(BJ), proposed paths from each bond's roomiest sides, chose the bonds that DFT repeats, and chose the optimiser's steps. r²SCAN+rVV10 converged every minimum and saddle on its own forces at 400 eV, and relaxed down both sides of each saddle. Vibrations, and the energies that an outcome or a doubt quotes, are also at those settings. The other energies are single points at those structures, at 600 eV and with harder PAW datasets for most non-metals, in r²SCAN+rVV10, r²SCAN, rev-vdW-DF2 and PBE0-D3(BJ), of which the last three may prefer other structures. The top and the products were also tried as a triplet and with opposed spins, in r²SCAN+rVV10.", "cells": "The film is modelled by 5 periodic cells, with no surface, which were chosen from 12 for a low energy and a wide gap. Each was built from chosen groups, with no dangling bond, by Wooten, Winer and Weaire's bond switching on our own rough springs, at a chosen 2.25 g/cm³, so its chemistry is assumed, and a deposited film has more defects. The learned potential PET-MAD-S 1.6 then relaxed each, with or without a brief anneal, and kept whichever of 40 or more local disturbances lowered it, and r²SCAN+rVV10 relaxed it to zero stress. This record uses 3 of them, with their atoms relaxed again in VASP.", "atoms_in_a_cell": {"Si": 40, "O": 40, "N": 18, "C": 10, "H": 14}, "check_against_measurements": "These reactions missed our check against the literature, which is thin, and covers only H₂O and H₂ at Si–O, Ge–O, Si–Si and Si–N. With zero-point energies, r²SCAN+rVV10's lowest energies of reaction were 0.5 to 1.6 eV under four measured enthalpies, in silica, a sodium silicate and amorphous silicon, with one sign right. That mean error of 1.1 eV, or 530% of their size, misses both our first mark of 35% and the looser 0.3 eV that replaced it. Looking afterwards, we found each measured value between our lowest and typical ones, so these quickly made cells' most strained bonds are probably weaker than those that such measurements see. Only two of three measured orders were right, as H₂ came out harder to free from silicon than from its nitride. Two barriers met their mark of 25% on average, which says little: H₂'s release from silicon was 36% too high, and SiO₂'s typical barrier for H₂O matched a value that a model only extrapolates from the growth of cracks.", "known_errors": "In 14 such reactions of small molecules, all four functionals put the top too low against CCSD(T), by 0.16 to 0.23 eV on average (12 to 18%). So their agreement doesn't bound the error, and a rate may be 10³ to 10⁴ times too high at 25 °C, though tunnelling would raise the true one. Their energies of reaction were 0.03 to 0.05 eV off (4 to 8%). At 26 bonds in films, none of them a sulphide or selenide, our second DFT code agreed in r²SCAN+rVV10 to about 0.01 eV (1 to 2%). So did a 2×2×2 mesh, but for In₂O₃ and silicon's Si–Si, where it was 0.05 to 0.08 eV higher (3 to 13%). The search can miss the molecule's lowest pose near a bond, which leaves a barrier too low. The rest is by the learned potential. In a cell twice as wide, tops moved by 0.05 eV on average (3%) and products by 0.08 eV (13%), mostly down. The choice of random bonds leaves a typical value unsure by about 0.2 eV (11% of a top, and 27% of an energy of reaction), and a lowest value depends on these cells' few most strained bonds. In eight cases of silicon's compounds with no metal, a search with twice the effort moved no lowest or median top or energy of reaction by over 0.07 eV (7% of their mean size).", "definitions": "The molecule H–Y splits across one of the film's bonds M–X, to give M–Y and X–H. Here M is Si, X is O, and Y is the molecule's Br. Energies over the free gas include the strain of making room in a cell of fixed volume, which a surface would spare, and which can outweigh the bonds' own energies in a dense film or for a large molecule. The molecule reacts alone, inside the film. A second molecule, a surface, a charge or a radical can lower the barrier greatly. Other reactions, as where H goes to an atom that isn't bonded to M, weren't searched, and may be easier or end lower. These products too may lie lower once they have moved further apart. The top is the path's highest saddle, and the barrier counts from the lowest minimum found before it, which is usually the intact molecule near the bond or bound to M. Its way through the film to that minimum isn't included, and may be the slower step. The potential also proposed other forms of the molecule and of the products near the path's two ends, and the ways between those and the path weren't followed. The energy of reaction is that of the products' lowest form found. Where the film relaxed lower once the gas was taken away, energies count from that. Rates are for one bond, by harmonic transition-state theory, with no tunnelling or back reaction. Only the molecule, M, X and X's own H vibrate, none more softly than 60 cm⁻¹. A prefactor goes with the barrier as given, and so holds the zero-point term. The rate at 1 bar is the rate once there times the chance that a molecule is there, in equilibrium with an ideal gas, and free energies have each gas at 1 bar. The film needn't last at these temperatures.", "search": "The cells have 240 such bonds. The potential searched 24 at random, and 24 more whose tops or products were their cell's lowest in a quicker look at the rest. At the random ones it found products that didn't last at 12, a saddle at 11 and the molecule splitting at another bond first at 1. Those counts aren't DFT's.", "summary_eV": {"the lowest top over the free gas": {"r²SCAN+rVV10": 0.29, "r²SCAN": 0.64, "rev-vdW-DF2": 0.33, "PBE0-D3(BJ)": 0.28}, "the barrier at the bond with the lowest top": {"r²SCAN+rVV10": 0.89, "r²SCAN": 0.92, "rev-vdW-DF2": 0.93, "PBE0-D3(BJ)": 0.93}, "the lowest energy of reaction": {"r²SCAN+rVV10": -0.36, "r²SCAN": -0.05, "rev-vdW-DF2": -0.09, "PBE0-D3(BJ)": -0.59}, "a typical top over the free gas": {"r²SCAN+rVV10": 2.11, "r²SCAN": 2.48, "rev-vdW-DF2": 2.08, "PBE0-D3(BJ)": 1.99, "note": "It's over 3 bonds. The potential found a path of this reaction's own at only 11 of 24 random bonds. M and X stay bonded at 2 of them. A doubt at one of them: The path's own end is only 0.18 eV under its top, so the way on to the products' lowest form may pass higher."}, "a typical barrier": {"r²SCAN+rVV10": 2.14, "r²SCAN": 2.18, "rev-vdW-DF2": 2.06, "PBE0-D3(BJ)": 2.11, "note": "It's over 3 bonds. The potential found a path of this reaction's own at only 11 of 24 random bonds. M and X stay bonded at 2 of them. A doubt at one of them: The path's own end is only 0.18 eV under its top, so the way on to the products' lowest form may pass higher."}, "a typical energy of reaction": {"r²SCAN+rVV10": 1.58, "r²SCAN": 1.96, "rev-vdW-DF2": 1.54, "PBE0-D3(BJ)": 1.49, "note": "It's over 3 bonds. The potential found a path of this reaction's own at only 11 of 24 random bonds. M and X stay bonded at 2 of them."}}, "methods_agree_on": {"the sign of the lowest energy of reaction": true, "the sign of a typical energy of reaction": true, "the order of the bonds' tops": true, "the order of their energies of reaction": true}, "bonds": [{"cell": 1, "atoms_M_and_X": [3, 61], "chosen_for": "being typical", "outcome": "The path has 2 saddles. M and X stay bonded in the products.", "over_the_free_gas_and_the_bare_film_eV": {"before the top": {"r²SCAN+rVV10": -0.47, "r²SCAN": -0.14, "rev-vdW-DF2": -0.44, "PBE0-D3(BJ)": -0.51}, "top": {"r²SCAN+rVV10": 2.46, "r²SCAN": 2.82, "rev-vdW-DF2": 2.45, "PBE0-D3(BJ)": 2.31}, "products": {"r²SCAN+rVV10": 1.57, "r²SCAN": 1.94, "rev-vdW-DF2": 1.55, "PBE0-D3(BJ)": 1.45}}, "barrier_eV": {"r²SCAN+rVV10": 2.93, "r²SCAN": 2.96, "rev-vdW-DF2": 2.89, "PBE0-D3(BJ)": 2.81}, "r²SCAN+rVV10": {"zero-point_energies_to_add_eV": {"before the top": 0.05, "top": 0.03, "products": 0.14}, "top's_imaginary_wavenumber_with_the_rest_of_the_film_held_per_cm": 970, "each_step's_start,_saddle_and_end_over_the_path's_start,_at_the_search's_settings,_eV": [[0.0, 2.75, 2.67], [2.67, 2.93, 2.03]], "bare_film": {"M's_neighbours_Å": "O 1.62, O 1.62, O 1.63, N 1.73", "X's_neighbours_Å": "Si 1.62, Si 1.64", "angles_at_X_from_M_degrees": [120], "distances_Å": {"M–X": 1.62}, "Bader_charges": {"M": 3.21, "X": -1.64}, "gap_at_Γ_eV": {"r²SCAN+rVV10": 4.89, "PBE0-D3(BJ)": 6.67}}, "before the top": {"distances_Å": {"M–X": 1.62, "M–Y": 4.32, "Y–H": 1.45, "X–H": 3.82}, "Bader_charges": {"M": 3.21, "X": -1.64, "Y": -0.24, "H": 0.24}, "Y's_neighbours_Å": "H 1.45", "gap_at_Γ_eV": {"r²SCAN+rVV10": 4.87, "PBE0-D3(BJ)": 6.66}}, "top": {"distances_Å": {"M–X": 1.77, "M–Y": 2.31, "Y–H": 3.27, "X–H": 1.2}, "Bader_charges": {"M": 3.11, "X": -1.56, "Y": -0.67, "H": 0.65}, "gap_at_Γ_eV": {"r²SCAN+rVV10": 4.84, "PBE0-D3(BJ)": 6.55}}, "products": {"distances_Å": {"M–X": 1.8, "M–Y": 2.46, "Y–H": 3.75, "X–H": 0.99}, "Bader_charges": {"M": 3.12, "X": -1.54, "Y": -0.66, "H": 0.68}, "Y's_neighbours_Å": "Si 2.46", "gap_at_Γ_eV": {"r²SCAN+rVV10": 4.4, "PBE0-D3(BJ)": 6.09}}, "atoms_about_M_at_the_top_Å": "Si(M) 0.00 0.00 0.00; O -1.48 0.64 -0.26; O(X) 0.29 1.01 1.42; O 1.53 -0.59 0.66; N 0.83 0.67 -1.42; H(H) 1.25 0.29 1.45; Br(Y) -0.77 -2.11 0.53; Si 0.13 2.69 1.33; H -1.42 -0.96 2.65; Si 2.76 -1.63 0.91; C 1.21 3.23 -0.05; N -1.58 2.94 1.04; O 3.13 -0.93 2.35; O -0.57 1.14 4.14; N 0.65 3.33 2.82; H -3.65 -2.76 0.97", "rates": {"25 °C": {"log10_prefactor_per_s": 12.4, "log10_rate_once_there_per_s": -37.2, "log10_rate_at_1_bar_per_s": -37.5, "its_range_over_the_methods": [-43.1, -35.2], "free_energy_of_reaction_eV": 2.16}, "400 °C": {"log10_prefactor_per_s": 12.3, "log10_rate_once_there_per_s": -9.7, "log10_rate_at_1_bar_per_s": -13.7, "its_range_over_the_methods": [-16.3, -12.5], "free_energy_of_reaction_eV": 2.75}, "900 °C": {"log10_prefactor_per_s": 12.2, "log10_rate_once_there_per_s": -0.4, "log10_rate_at_1_bar_per_s": -5.5, "its_range_over_the_methods": [-7.0, -4.8], "free_energy_of_reaction_eV": 3.5}}}}, {"cell": 2, "atoms_M_and_X": [5, 75], "chosen_for": "being typical", "outcome": "The path has one saddle. M and X stay bonded in the products.", "over_the_free_gas_and_the_bare_film_eV": {"before the top": {"r²SCAN+rVV10": -0.52, "r²SCAN": -0.2, "rev-vdW-DF2": -0.51, "PBE0-D3(BJ)": -0.58}, "top": {"r²SCAN+rVV10": 1.8, "r²SCAN": 2.2, "rev-vdW-DF2": 1.82, "PBE0-D3(BJ)": 1.77}, "products": {"r²SCAN+rVV10": 1.42, "r²SCAN": 1.81, "rev-vdW-DF2": 1.41, "PBE0-D3(BJ)": 1.38}}, "barrier_eV": {"r²SCAN+rVV10": 2.32, "r²SCAN": 2.4, "rev-vdW-DF2": 2.33, "PBE0-D3(BJ)": 2.35}, "r²SCAN+rVV10": {"zero-point_energies_to_add_eV": {"before the top": 0.04, "top": 0.13, "products": 0.14}, "top's_imaginary_wavenumber_with_the_rest_of_the_film_held_per_cm": 220, "bare_film": {"M's_neighbours_Å": "O 1.61, O 1.63, N 1.77, C 1.88", "X's_neighbours_Å": "Si 1.61, Si 1.61", "angles_at_X_from_M_degrees": [152], "distances_Å": {"M–X": 1.61}, "Bader_charges": {"M": 3.11, "X": -1.64}, "gap_at_Γ_eV": {"r²SCAN+rVV10": 4.34, "PBE0-D3(BJ)": 6.04}}, "before the top": {"distances_Å": {"M–X": 1.61, "M–Y": 7.16, "Y–H": 1.44, "X–H": 6.01}, "Bader_charges": {"M": 3.11, "X": -1.64, "Y": -0.18, "H": 0.2}, "Y's_neighbours_Å": "H 1.44", "gap_at_Γ_eV": {"r²SCAN+rVV10": 4.34, "PBE0-D3(BJ)": 6.03}}, "top": {"distances_Å": {"M–X": 1.77, "M–Y": 2.8, "Y–H": 3.11, "X–H": 0.98}, "Bader_charges": {"M": 2.99, "X": -1.52, "Y": -0.69, "H": 0.67}, "gap_at_Γ_eV": {"r²SCAN+rVV10": 3.75, "PBE0-D3(BJ)": 5.32}}, "products": {"distances_Å": {"M–X": 1.74, "M–Y": 2.61, "Y–H": 4.01, "X–H": 1.02}, "Bader_charges": {"M": 2.98, "X": -1.57, "Y": -0.68, "H": 0.68}, "Y's_neighbours_Å": "Si 2.61", "gap_at_Γ_eV": {"r²SCAN+rVV10": 4.0, "PBE0-D3(BJ)": 5.58}}, "atoms_about_M_at_the_top_Å": "Si(M) 0.00 0.00 0.00; O 0.31 1.36 0.85; O(X) 1.67 -0.58 -0.08; N -1.09 -0.77 1.22; C -0.76 -0.75 -1.58; H(H) 1.75 -1.07 -0.93; H -1.63 -1.30 -1.22; H -1.12 0.08 -2.19; Br(Y) 1.03 1.80 -1.88; Si -2.59 0.09 1.28; Si 3.29 -0.03 0.29; Si 0.00 -1.97 -2.78; O 1.81 -3.13 0.88; O 3.46 1.20 1.28; O 0.28 -3.36 -1.97; O 1.48 -1.51 -3.37; O 3.87 0.24 -1.18; O 3.77 -1.37 1.05; H -0.71 2.77 -3.47; O 1.63 2.71 -4.63", "rates": {"25 °C": {"log10_prefactor_per_s": 10.5, "log10_rate_once_there_per_s": -28.8, "log10_rate_at_1_bar_per_s": -28.8, "its_range_over_the_methods": [-34.3, -28.8], "free_energy_of_reaction_eV": 2.02}, "400 °C": {"log10_prefactor_per_s": 11.3, "log10_rate_once_there_per_s": -6.1, "log10_rate_at_1_bar_per_s": -9.4, "its_range_over_the_methods": [-12.3, -9.1], "free_energy_of_reaction_eV": 2.62}, "900 °C": {"log10_prefactor_per_s": 11.5, "log10_rate_once_there_per_s": 1.5, "log10_rate_at_1_bar_per_s": -3.0, "its_range_over_the_methods": [-4.7, -2.9], "free_energy_of_reaction_eV": 3.4}}}}, {"cell": 2, "atoms_M_and_X": [27, 76], "chosen_for": "being typical", "outcome": "The path has one saddle. With the rest of the film held, the reacting atoms have no unstable vibration at the top, so their softest stands in for it, and any rate is rougher. The products' lowest form is 0.12 eV under the path's own end.", "over_the_free_gas_and_the_bare_film_eV": {"before the top": {"r²SCAN+rVV10": 0.89, "r²SCAN": 1.23, "rev-vdW-DF2": 1.01, "PBE0-D3(BJ)": 0.75}, "top": {"r²SCAN+rVV10": 2.05, "r²SCAN": 2.43, "rev-vdW-DF2": 1.98, "PBE0-D3(BJ)": 1.91}, "products": {"r²SCAN+rVV10": 1.76, "r²SCAN": 2.13, "rev-vdW-DF2": 1.64, "PBE0-D3(BJ)": 1.64}}, "barrier_eV": {"r²SCAN+rVV10": 1.17, "r²SCAN": 1.19, "rev-vdW-DF2": 0.97, "PBE0-D3(BJ)": 1.16}, "r²SCAN+rVV10": {"zero-point_energies_to_add_eV": {"before the top": 0.07, "top": 0.14, "products": 0.16}, "bare_film": {"M's_neighbours_Å": "O 1.64, O 1.66, C 1.84, C 1.94", "X's_neighbours_Å": "Si 1.64, Si 1.66", "angles_at_X_from_M_degrees": [120], "distances_Å": {"M–X": 1.64}, "Bader_charges": {"M": 2.98, "X": -1.63}, "gap_at_Γ_eV": {"r²SCAN+rVV10": 4.34, "PBE0-D3(BJ)": 6.04}}, "before the top": {"distances_Å": {"M–X": 1.64, "M–Y": 3.63, "Y–H": 1.42, "X–H": 2.41}, "Bader_charges": {"M": 2.98, "X": -1.64, "Y": -0.08, "H": 0.12}, "Y's_neighbours_Å": "H 1.42", "gap_at_Γ_eV": {"r²SCAN+rVV10": 4.29, "PBE0-D3(BJ)": 5.99}}, "top": {"distances_Å": {"M–X": 2.29, "M–Y": 2.44, "Y–H": 2.15, "X–H": 0.98}, "Bader_charges": {"M": 2.76, "X": -1.47, "Y": -0.62, "H": 0.63}, "gap_at_Γ_eV": {"r²SCAN+rVV10": 4.2, "PBE0-D3(BJ)": 5.85}}, "products": {"distances_Å": {"M–X": 4.09, "M–Y": 2.28, "Y–H": 3.83, "X–H": 0.97}, "Bader_charges": {"M": 2.79, "X": -1.46, "Y": -0.66, "H": 0.65}, "Y's_neighbours_Å": "Si 2.28", "gap_at_Γ_eV": {"r²SCAN+rVV10": 4.5, "PBE0-D3(BJ)": 6.22}}, "atoms_about_M_at_the_top_Å": "Si(M) 0.00 0.00 0.00; O 1.14 -0.02 1.21; C 0.83 1.25 -1.12; C -0.42 -1.49 -1.19; O(X) -1.21 1.83 0.65; Br(Y) -1.83 -0.69 1.46; H(H) -1.61 1.44 1.46; O -2.40 0.61 -1.37; Si 2.32 0.17 -1.65; Si -2.14 -0.93 -1.79; O 2.79 -0.87 -0.47; Si 2.73 -0.55 1.11; Si -2.28 2.02 -0.60; O 0.27 -2.72 1.57; Si 1.41 2.84 0.11; H -0.06 2.65 2.24; N -1.29 2.99 -1.61; C 0.66 3.34 1.81; H -3.97 1.20 0.76; H -0.59 -1.12 4.08; C -3.91 2.18 0.28; H -3.85 2.95 1.06; H -3.84 1.07 3.02; O -2.82 -1.96 3.83", "rates": {"25 °C": {"log10_prefactor_per_s": 11.2, "log10_rate_once_there_per_s": -8.5, "log10_rate_at_1_bar_per_s": -32.2, "its_range_over_the_methods": [-38.5, -29.8], "free_energy_of_reaction_eV": 2.38}, "400 °C": {"log10_prefactor_per_s": 11.8, "log10_rate_once_there_per_s": 3.1, "log10_rate_at_1_bar_per_s": -11.6, "its_range_over_the_methods": [-14.4, -10.5], "free_energy_of_reaction_eV": 2.96}, "900 °C": {"log10_prefactor_per_s": 12.0, "log10_rate_once_there_per_s": 7.0, "log10_rate_at_1_bar_per_s": -4.5, "its_range_over_the_methods": [-6.1, -3.9], "free_energy_of_reaction_eV": 3.71}}}, "doubts": ["Some of these results are doubtful; see the notes after them."], "notes_on_the_results": {"doubts": ["The path's own end is only 0.18 eV under its top, so the way on to the products' lowest form may pass higher."]}}, {"cell": 3, "atoms_M_and_X": [5, 49], "chosen_for": "a low top", "outcome": "The path has one saddle.", "over_the_free_gas_and_the_bare_film_eV": {"before the top": {"r²SCAN+rVV10": -0.6, "r²SCAN": -0.28, "rev-vdW-DF2": -0.6, "PBE0-D3(BJ)": -0.64}, "top": {"r²SCAN+rVV10": 0.46, "r²SCAN": 0.8, "rev-vdW-DF2": 0.44, "PBE0-D3(BJ)": 0.45}, "products": {"r²SCAN+rVV10": 0.03, "r²SCAN": 0.37, "rev-vdW-DF2": 0.08, "PBE0-D3(BJ)": -0.07}}, "barrier_eV": {"r²SCAN+rVV10": 1.05, "r²SCAN": 1.08, "rev-vdW-DF2": 1.04, "PBE0-D3(BJ)": 1.09}, "r²SCAN+rVV10": {"zero-point_energies_to_add_eV": {"before the top": 0.04, "top": 0.1, "products": 0.15}, "top's_imaginary_wavenumber_with_the_rest_of_the_film_held_per_cm": 24, "bare_film": {"M's_neighbours_Å": "O 1.61, O 1.62, O 1.63, O 1.63", "X's_neighbours_Å": "Si 1.63, Si 1.65", "angles_at_X_from_M_degrees": [156], "distances_Å": {"M–X": 1.63}, "Bader_charges": {"M": 3.26, "X": -1.63}, "gap_at_Γ_eV": {"r²SCAN+rVV10": 4.68, "PBE0-D3(BJ)": 6.46}}, "before the top": {"distances_Å": {"M–X": 1.62, "M–Y": 4.27, "Y–H": 1.44, "X–H": 3.67}, "Bader_charges": {"M": 3.26, "X": -1.64, "Y": -0.17, "H": 0.18}, "Y's_neighbours_Å": "H 1.44", "gap_at_Γ_eV": {"r²SCAN+rVV10": 4.67, "PBE0-D3(BJ)": 6.47}}, "top": {"distances_Å": {"M–X": 1.85, "M–Y": 2.66, "Y–H": 2.03, "X–H": 1.02}, "Bader_charges": {"M": 3.16, "X": -1.52, "Y": -0.65, "H": 0.62}, "gap_at_Γ_eV": {"r²SCAN+rVV10": 4.52, "PBE0-D3(BJ)": 6.17}}, "products": {"distances_Å": {"M–X": 2.39, "M–Y": 2.26, "Y–H": 3.56, "X–H": 0.98}, "Bader_charges": {"M": 3.1, "X": -1.49, "Y": -0.67, "H": 0.68}, "Y's_neighbours_Å": "Si 2.26", "gap_at_Γ_eV": {"r²SCAN+rVV10": 4.62, "PBE0-D3(BJ)": 6.41}}, "atoms_about_M_at_the_top_Å": "Si(M) 0.00 0.00 0.00; O 1.26 0.57 -0.82; O -0.58 -1.37 -0.68; O 0.61 -0.71 1.34; O(X) -0.52 1.47 1.00; H(H) -0.77 2.03 0.18; Br(Y) -1.42 1.52 -1.66; Si 1.99 -1.54 1.48; Si 1.92 0.34 -2.28; H -3.12 0.58 1.14; Si -1.53 2.11 2.28; C -3.12 1.18 2.05; H -4.07 1.21 -1.04; N -1.65 3.76 1.93; H -1.62 4.21 1.02; H -4.07 0.81 -2.71", "rates": {"25 °C": {"log10_prefactor_per_s": 10.7, "log10_rate_once_there_per_s": -7.1, "log10_rate_at_1_bar_per_s": -7.1, "its_range_over_the_methods": [-10.3, -6.9], "free_energy_of_reaction_eV": 0.64}, "400 °C": {"log10_prefactor_per_s": 11.1, "log10_rate_once_there_per_s": 3.3, "log10_rate_at_1_bar_per_s": 0.7, "its_range_over_the_methods": [-1.9, 0.8], "free_energy_of_reaction_eV": 1.23}, "900 °C": {"log10_prefactor_per_s": 11.2, "log10_rate_once_there_per_s": 6.7, "log10_rate_at_1_bar_per_s": 2.6, "its_range_over_the_methods": [1.1, 2.7], "free_energy_of_reaction_eV": 1.98}}}}, {"cell": 3, "atoms_M_and_X": [5, 77], "chosen_for": "a low top", "outcome": "The path has one saddle. With the rest of the film held, the reacting atoms have no unstable vibration at the top, so their softest stands in for it, and any rate is rougher.", "over_the_free_gas_and_the_bare_film_eV": {"before the top": {"r²SCAN+rVV10": -0.6, "r²SCAN": -0.28, "rev-vdW-DF2": -0.6, "PBE0-D3(BJ)": -0.65}, "top": {"r²SCAN+rVV10": 0.29, "r²SCAN": 0.64, "rev-vdW-DF2": 0.33, "PBE0-D3(BJ)": 0.28}, "products": {"r²SCAN+rVV10": -0.18, "r²SCAN": 0.16, "rev-vdW-DF2": -0.13, "PBE0-D3(BJ)": -0.22}}, "barrier_eV": {"r²SCAN+rVV10": 0.89, "r²SCAN": 0.92, "rev-vdW-DF2": 0.93, "PBE0-D3(BJ)": 0.93}, "r²SCAN+rVV10": {"zero-point_energies_to_add_eV": {"before the top": 0.04, "top": 0.1, "products": 0.14}, "bare_film": {"M's_neighbours_Å": "O 1.61, O 1.62, O 1.63, O 1.63", "X's_neighbours_Å": "Si 1.63, Si 1.64", "angles_at_X_from_M_degrees": [144], "distances_Å": {"M–X": 1.63}, "Bader_charges": {"M": 3.26, "X": -1.63}, "gap_at_Γ_eV": {"r²SCAN+rVV10": 4.68, "PBE0-D3(BJ)": 6.46}}, "before the top": {"distances_Å": {"M–X": 1.63, "M–Y": 4.31, "Y–H": 1.44, "X–H": 5.15}, "Bader_charges": {"M": 3.26, "X": -1.63, "Y": -0.18, "H": 0.19}, "Y's_neighbours_Å": "H 1.44", "gap_at_Γ_eV": {"r²SCAN+rVV10": 4.67, "PBE0-D3(BJ)": 6.47}}, "top": {"distances_Å": {"M–X": 1.8, "M–Y": 2.81, "Y–H": 2.04, "X–H": 1.04}, "Bader_charges": {"M": 3.2, "X": -1.53, "Y": -0.67, "H": 0.62}, "gap_at_Γ_eV": {"r²SCAN+rVV10": 4.21, "PBE0-D3(BJ)": 5.84}}, "products": {"distances_Å": {"M–X": 2.92, "M–Y": 2.24, "Y–H": 2.85, "X–H": 0.97}, "Bader_charges": {"M": 3.14, "X": -1.47, "Y": -0.69, "H": 0.64}, "Y's_neighbours_Å": "Si 2.24", "gap_at_Γ_eV": {"r²SCAN+rVV10": 4.65, "PBE0-D3(BJ)": 6.44}}, "atoms_about_M_at_the_top_Å": "Si(M) 0.00 0.00 0.00; O 1.22 0.42 -0.96; O -0.60 1.18 0.91; O 0.55 -1.03 1.13; O(X) -0.71 -1.39 -0.90; H(H) -1.10 -0.86 -1.70; Br(Y) -1.49 1.09 -2.12; Si 1.97 -1.77 1.32; Si -1.73 -2.79 -0.60; O 0.94 -0.90 -3.30; O -3.08 -1.87 -0.48; O -1.53 -3.48 0.87; H -4.11 1.02 -1.26; H -4.16 0.58 -2.92", "rates": {"25 °C": {"log10_prefactor_per_s": 10.8, "log10_rate_once_there_per_s": -4.2, "log10_rate_at_1_bar_per_s": -4.2, "its_range_over_the_methods": [-7.5, -4.2], "free_energy_of_reaction_eV": 0.41}, "400 °C": {"log10_prefactor_per_s": 11.1, "log10_rate_once_there_per_s": 4.5, "log10_rate_at_1_bar_per_s": 1.9, "its_range_over_the_methods": [-0.7, 2.0], "free_energy_of_reaction_eV": 0.98}, "900 °C": {"log10_prefactor_per_s": 11.2, "log10_rate_once_there_per_s": 7.4, "log10_rate_at_1_bar_per_s": 3.2, "its_range_over_the_methods": [1.7, 3.3], "free_energy_of_reaction_eV": 1.71}}}}, {"cell": 3, "atoms_M_and_X": [25, 55], "chosen_for": "low products", "outcome": "The path has one saddle. With the rest of the film held, the reacting atoms have no unstable vibration at the top, so their softest stands in for it, and any rate is rougher.", "over_the_free_gas_and_the_bare_film_eV": {"before the top": {"r²SCAN+rVV10": -0.58, "r²SCAN": -0.26, "rev-vdW-DF2": -0.58, "PBE0-D3(BJ)": -0.62}, "top": {"r²SCAN+rVV10": 1.01, "r²SCAN": 1.33, "rev-vdW-DF2": 1.08, "PBE0-D3(BJ)": 0.94}, "products": {"r²SCAN+rVV10": -0.36, "r²SCAN": -0.05, "rev-vdW-DF2": -0.09, "PBE0-D3(BJ)": -0.59}}, "barrier_eV": {"r²SCAN+rVV10": 1.59, "r²SCAN": 1.6, "rev-vdW-DF2": 1.66, "PBE0-D3(BJ)": 1.56}, "r²SCAN+rVV10": {"zero-point_energies_to_add_eV": {"before the top": 0.04, "top": 0.07, "products": 0.15}, "bare_film": {"M's_neighbours_Å": "O 1.63, O 1.67, O 1.67, C 1.91", "X's_neighbours_Å": "Si 1.67, Si 1.68", "angles_at_X_from_M_degrees": [153], "distances_Å": {"M–X": 1.67}, "Bader_charges": {"M": 3.13, "X": -1.63}, "gap_at_Γ_eV": {"r²SCAN+rVV10": 4.68, "PBE0-D3(BJ)": 6.46}}, "before the top": {"distances_Å": {"M–X": 1.67, "M–Y": 4.23, "Y–H": 1.44, "X–H": 3.72}, "Bader_charges": {"M": 3.13, "X": -1.64, "Y": -0.19, "H": 0.2}, "Y's_neighbours_Å": "H 1.44", "gap_at_Γ_eV": {"r²SCAN+rVV10": 4.66, "PBE0-D3(BJ)": 6.46}}, "top": {"distances_Å": {"M–X": 2.09, "M–Y": 3.13, "Y–H": 1.89, "X–H": 1.05}, "Bader_charges": {"M": 2.98, "X": -1.52, "Y": -0.65, "H": 0.6}, "gap_at_Γ_eV": {"r²SCAN+rVV10": 3.79, "PBE0-D3(BJ)": 5.32}}, "products": {"distances_Å": {"M–X": 3.22, "M–Y": 2.27, "Y–H": 2.35, "X–H": 0.97}, "Bader_charges": {"M": 2.98, "X": -1.46, "Y": -0.68, "H": 0.63}, "Y's_neighbours_Å": "Si 2.27", "gap_at_Γ_eV": {"r²SCAN+rVV10": 4.76, "PBE0-D3(BJ)": 6.49}}, "atoms_about_M_at_the_top_Å": "Si(M) 0.00 0.00 0.00; O 0.02 -1.59 -0.22; O -1.26 0.38 -1.00; C 1.76 0.53 -0.36; O(X) -0.46 1.38 1.50; H 1.79 0.28 -1.43; H(H) -0.73 0.61 2.16; H 1.82 1.63 -0.33; Br(Y) -0.66 -1.16 2.83; Si -0.01 2.80 2.40; H -2.43 -2.93 1.27; N 0.37 3.93 1.11; O 1.42 2.59 3.15; H -0.73 2.08 4.50; H -2.16 2.70 3.74", "rates": {"25 °C": {"log10_prefactor_per_s": 11.5, "log10_rate_once_there_per_s": -15.3, "log10_rate_at_1_bar_per_s": -15.3, "its_range_over_the_methods": [-18.7, -14.8], "free_energy_of_reaction_eV": 0.23}, "400 °C": {"log10_prefactor_per_s": 11.7, "log10_rate_once_there_per_s": -0.2, "log10_rate_at_1_bar_per_s": -3.0, "its_range_over_the_methods": [-5.4, -2.5], "free_energy_of_reaction_eV": 0.79}, "900 °C": {"log10_prefactor_per_s": 11.7, "log10_rate_once_there_per_s": 4.9, "log10_rate_at_1_bar_per_s": 0.6, "its_range_over_the_methods": [-0.8, 0.9], "free_energy_of_reaction_eV": 1.51}}}}], "run_times": ["r²SCAN+rVV10 relaxation of the film alone, in VASP, 3 runs (122 atoms): 182 to 243 s each on 16 vCPUs (AMD EPYC, Intel Xeon).", "a search for the reaction's paths with the learned potential PET-MAD and D3(BJ), 3 runs (124 atoms): 8,182 to 10,429 s each on 8 vCPUs (AMD EPYC).", "r²SCAN+rVV10 search for the saddle and its two sides, in VASP, with the learned potential PET-MAD choosing the steps, 6 runs (124 atoms): 1,572 to 13,758 s each on 16 vCPUs (AMD EPYC, Intel Xeon).", "r²SCAN+rVV10 relaxation of the products, in VASP, with the learned potential PET-MAD choosing the steps, 6 runs (124 atoms): 220 to 491 s each on 16 vCPUs (AMD EPYC, Intel Xeon).", "single points in r²SCAN+rVV10, then rev-vdW-DF2, then r²SCAN, then PBE0-D3(BJ), in VASP, 22 runs (2 to 124 atoms): 338 to 1,830 s each on 16 vCPUs (AMD EPYC, Intel Xeon).", "r²SCAN+rVV10 vibrations of the reacting atoms, by finite differences, in VASP, 24 runs (122 to 124 atoms): 549 to 2,149 s each on 16 vCPUs (AMD EPYC, Intel Xeon).", "r²SCAN+rVV10 single points with no spin, opposed spins and as a triplet, in VASP, 12 runs (124 atoms): 427 to 4,373 s each on 16 vCPUs (AMD EPYC, Intel Xeon).", "r²SCAN+rVV10 relaxation of the film once the gas is taken out, in VASP, with the learned potential PET-MAD choosing the steps, 6 runs (122 atoms): 165 to 308 s each on 16 vCPUs (AMD EPYC, Intel Xeon).", "r²SCAN+rVV10 relaxation and vibrations of the free gas, in VASP (2 atoms): 370 s on 16 vCPUs (AMD EPYC)."]}